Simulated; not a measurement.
{"property": "binding of a point defect to a dislocation", "host": "BAs", "host_structure": "zinc-blende", "dislocation": "90° Shockley partial", "burgers_vector": "1/6⟨112⟩, 1.95 Å long", "line": "⟨110⟩", "glide_plane": "{111}", "core": "As core", "form": "glide set, with the double-period reconstruction", "defect": "interstitial Li", "series": ["Interstitials at the 90° Shockley partial (As core; double period) in BAs, by defect", "Interstitial Li at the dislocations of BAs, by dislocation"], "definition": "The defect's energy in the perfect crystal less that at its best place found at the core, each over the same cell without it, so that a positive value means attraction. The defect is defined by the atoms added and removed, and may take any shape. The main value has the Fermi level 15% of the way up each method's own gap, which is about as near to the middle as the clean cores stay neutral in both r²SCAN and HSE06, and on each side the charge that HSE06 makes stable there, among those found. The cores' own bands keep their filling.", "cell": "A periodic cell of 576 atoms, 13.5 Å long along the line, has two straight dislocations of opposite sign, joined by a ribbon of intrinsic stacking fault. Each lies 17 Å from the nearest other, and the cell was strained to cancel its mean stress, except along the line. The two cores are chemically unlike, and can carry opposite charges, which shifts each one's electrostatic potential. One dislocation takes the defect.", "method": "Plane-wave PAW DFT in our DFT code, at 0 K, with no vibrations or spin–orbit coupling. Every run has a cutoff of 330 eV (the middle of its fade, and below the program's default for many elements), with our DFT code's larger frozen core for As, and Gaussian smearing of 0.01 eV. r²SCAN relaxed the structures, at its own lattice. The values in HSE06 and a dielectric-dependent r²SCAN hybrid (10.7% exact exchange, which is 1/ε∞ in r²SCAN) are single points on those. Each supercell's energy follows our DFT code's search for lower electronic states, magnetic ones included. The reference is a perfect supercell of 576 atoms with the same length along the line. Forces are under 0.02 eV/Å, at the k-point (¼, ¼, ¼). Charged cells have Kumagai and Oba's correction, with r²SCAN's static permittivity (a mean of 9.4), and the two cells are aligned by the potential at the atoms farthest from the cores. A charge counts only where our own test finds its carriers bound to the defect, and not spread through the cell or along a core. A carrier that only a hybrid's own relaxation would trap is missed.", "search": "At the core the learned potential PET-MAD made 96 relaxations, from unlike hollows and other places and from random leaps. At each charge of the main search another learned potential relaxed 76 starts. In 256 more in all, the interstitial had changed places with a near atom. DFT relaxed 53 structures: the lowest of those, and at other charges its own lowest and some with a bond opened, and some for their likeness to the crystal's best, and some in or beside the form in which the clean core traps a pair of carriers. The perfect crystal was searched likewise, with 5 in DFT.", "known_errors": "This kind of calculation missed its small check against measurements. In Si, r²SCAN binds neutral O 44% and neutral B 90% more strongly than measured, and neutral Au 53% more weakly, though measurements average over sites. A weaker check of sites, mostly against images of nitride alloys, passed with 9 of 10: in eight cases in GaN, AlN and diamond (four from one experiment) r²SCAN puts the solute on the observed side of the core, as its size alone would, and in GaN it picks the dislocation that gathers more Al, but not the one that gathers more Mg. Binding energies in other hosts, and the charge levels, are unchecked. In 15 repeats, a cell with 1.8 times the atoms changed r²SCAN's binding by 0.025 eV (3%) on average, and by up to 0.08 eV (20%) for a charged dopant in GaAs. In 5, a longer line changed it by 0.016 eV (1%) on average. In 29 random cases, two searches from different seeds, one twice as wide and neither with exchanges of atoms, gave main values within 0.05 eV in 25. For a vacancy and an interstitial in SiC they differed by 0.6 and 0.7 eV (19 and 66%). In 6 cases the energy at some charge differed by over 0.1 eV, so the other charges and the levels are less sure. On 67 bindings in 14 semiconductors, r²SCAN in VASP differed by 0.024 eV (2%) on average, and at most by 0.18 eV (43%), for Cu in InP. That leaves out five in which VASP ended in another spin state, and those in which it gave no value. In 58 tests of r²SCAN, PBEsol and RPBE on small cells, these settings gave forces within 0.5% of those at 600 eV with the default cores.", "doubts": ["A charged defect's binding here includes the electrostatic potential of a charged line, which depends on the distance to the other core, and in a real crystal on its screening.", "Some of these results are doubtful; see the notes after them."], "charge": {"at_the_core": 1, "in_the_perfect_crystal": 1}, "binding_energy_eV": {"r²SCAN": -0.05, "HSE06": -0.1, "dielectric-dependent r²SCAN hybrid": -0.08}, "agreement": "All find repulsion. They span 0.05 eV, or 65% of their mean size.", "by_charge": {"+3": {"r²SCAN at the core": "leaves holes in a band", "r²SCAN in the perfect crystal": "not calculated"}, "+2": {"r²SCAN at the core": "leaves holes in a band", "r²SCAN in the perfect crystal": "not calculated"}, "+1": {"r²SCAN at the core": "4 B + 6 As at 2.17–2.56 Å, 0.0 μB, and metastable, as freeing carriers to a band gains 0.17 eV", "r²SCAN in the perfect crystal": "4 B + 6 As at 2.12–2.45 Å, 0.0 μB"}, "0": {"r²SCAN at the core": "4 B + 5 As at 2.22–2.69 Å, 1.0 μB, and metastable, as freeing carriers to a band gains 0.28 eV", "r²SCAN in the perfect crystal": "leaves electrons in a band"}, "−1": {"r²SCAN at the core": "4 B + 6 As at 2.22–2.74 Å, 0.0 μB", "r²SCAN in the perfect crystal": "leaves electrons in a band"}, "−2": {"r²SCAN at the core": "4 B + 5 As at 2.22–2.73 Å, 1.0 μB", "r²SCAN in the perfect crystal": "not calculated"}, "−3": {"r²SCAN at the core": "2 B + 4 As at 2.14–2.48 Å, 0.0 μB", "r²SCAN in the perfect crystal": "not calculated"}}, "charge_levels": {"about": "Transitions between the charges that count, in eV above the perfect crystal's valence edge, so with no shallow, hydrogen-like ones. HSE06 has only the charges that r²SCAN makes stable, or nearly so, in or near its gap, at the core or in the crystal. The core's are given only within the window in which the clean core stays neutral, as judged by the clean array's bands and by opening a bond to trap two carriers. Here it's narrowed by a deeper trap, which separate runs found by relaxing a guest's charged form without the guest.", "r²SCAN": {"crystal's_gap": 1.4, "in_the_perfect_crystal": "none found", "window": [0.11, 0.23], "at_the_core": "none found", "binding_eV_with_the_Fermi_level_at_the_window's_ends": [0.34, 0.62]}, "HSE06": {"crystal's_gap": 1.84, "in_the_perfect_crystal": "none found", "window": [0.13, 0.6], "at_the_core": {"+1/−1": 0.29, "−1/−3": 0.52}, "binding_eV_with_the_Fermi_level_at_the_window's_ends": [-0.1, 0.67]}}, "by_place": {"about": "r²SCAN's binding at each unlike place that it relaxed, with the charge +1 there and in the perfect crystal. It leaves out 2 where the defect didn't hold that charge or the other dislocation changed, which may be lower.", "columns": ["x from the core's middle (Å)", "y", "the clean site's volume (% over the crystal's)", "nearest atoms", "binding (eV)"], "rows": [[1.2, 3.4, 7.3, "4 B + 6 As at 2.17–2.56 Å", -0.05], [-1.1, 0.6, 5.0, "4 B + 6 As at 2.22–2.76 Å", -0.09], [1.5, 0.7, 5.3, "4 B + 6 As at 2.26–2.75 Å", -0.14], [-4.2, 0.7, 0.9, "4 B + 6 As at 2.10–2.59 Å", -0.33], [0.2, -5.0, -3.5, "4 B + 6 As at 2.09–2.45 Å", -0.44], [-0.7, -2.2, 0.1, "4 B + 6 As at 2.06–2.49 Å", -0.73]]}, "structures_in_r²SCAN": {"about": "Of the main states. Atoms are given in Å from the guest, with z along the line, and at the core y normal to {111}. The crystal's nearest neighbours are 2.07 Å apart. An interstitial's clean site is the six nearest atoms of the clean cell. A Löwdin charge depends on its basis, and suits only a comparison of the two places.", "clean_core": {"period_ang": 6.77, "in_6.77_ang_of_line": {"rings_of_3_4_5_or_7_atoms": {"5": 4, "7": 8}, "atoms_without_their_four_usual_neighbours": {"As bonded to 1 As and 3 B": 4}}, "shortest_and_longest_bonds_ang": {"B–As": [2.02, 2.24], "As–As": [2.54, 2.55]}, "least_and_greatest_bond_angle_deg": [94, 134]}, "at_the_core": {"ang_from_the_core's_middle": 3.6, "side": "away from the extra half-plane (stretched)", "clean_site's_Voronoi_volume_percent_over_the_crystal's": 7.3, "electron's_potential_energy_at_the_clean_site_over_the_far_atoms'_eV": -0.63, "nearest_atoms": "4 B + 6 As at 2.17–2.56 Å", "host_atoms_that_moved_over_0.3_bonds": 0, "Lowdin_charge_e": 0.76, "moment_added_to_the_cell_muB": 0.0, "charge_correction_eV": 0.09, "atoms": ["Li 0.00 0.00 0.00", "B 1.07 -0.74 -1.73", "B 0.00 2.17 0.00", "B 1.13 -0.64 1.74", "B -2.09 -0.73 0.08", "As -0.88 -1.41 1.82", "As -1.15 -1.44 -1.66", "As 1.01 1.45 -1.74", "As -2.05 1.44 0.03", "As 1.06 1.49 1.72", "As 2.17 -1.36 -0.02"]}, "in_the_perfect_crystal": {"nearest_atoms": "4 B + 6 As at 2.12–2.45 Å", "host_atoms_that_moved_over_0.3_bonds": 0, "Lowdin_charge_e": 0.77, "moment_added_to_the_cell_muB": 0.0, "charge_correction_eV": 0.09, "atoms": ["Li 0.00 0.00 0.00", "B 1.00 -0.71 1.73", "B 1.00 -0.71 -1.73", "B 0.00 2.12 0.00", "B -2.00 -0.71 0.00", "As 1.00 1.41 1.73", "As 1.00 1.41 -1.73", "As -2.00 1.41 0.00", "As -1.00 -1.42 -1.73", "As -1.00 -1.42 1.73", "As 2.00 -1.42 0.00"]}}, "notes_on_the_results": {"doubts": ["The defect is hardly bound or is repelled, so the value is only that of the best place tried, 4 Å from the core's middle, and would tend to zero farther out.", "With the guest taken out again, with or without one displaced atom put back on its site, the dislocation relaxed up to 0.07 eV below the clean cell in r²SCAN. In every method such a fall is taken off the binding of each state whose core has changed in that way, which the main one's hasn't. A state that is only about halfway there is unsure by the whole fall, and a level includes any difference between its two charges' falls.", "At the charge −2 or −3 the core has rebonded along the cell's whole length, and holds the added electrons in a band of its own, so the values that rest on that state are those of a row of such defects."]}, "run_times": ["r²SCAN relaxation of the host alone in the dipole's cell, with a search for lower electronic states, in our DFT code (576 atoms): 20 s on one H100.", "a search of a defect's sites and shapes, with the learned potential PET-MAD, 2 runs (576 atoms): 397 to 427 s each on 16 vCPUs (AMD EPYC).", "r²SCAN relaxation of the defect in the dipole's cell, with a search for lower electronic states, in our DFT code, 53 runs (577 atoms): 21 to 69 s each on one H100.", "relaxations with a learned potential, and not DFT, 16 runs (577 atoms): 4 to 20 s each on one shared H100.", "r²SCAN relaxation of the host after the guest has left, in the dipole's cell, with a search for lower electronic states, in our DFT code, 8 runs (576 atoms): 23 to 62 s each on one H100.", "HSE06 single point of the defect in the dipole's cell, with a search for lower electronic states, in our DFT code, 3 runs (577 atoms): 35 s each on one H100.", "HSE06 single point of the host alone in the dipole's cell, with a search for lower electronic states, in our DFT code (576 atoms): 34 s on one H100.", "r²SCAN relaxation of carriers that the clean core traps, in the dipole's cell, with a search for lower electronic states, in our DFT code, 2 runs (576 atoms): 22 s each on one H100.", "HSE06 single point of carriers that the clean core traps, in the dipole's cell, with a search for lower electronic states, in our DFT code (576 atoms): 34 s on one H100.", "dielectric-dependent r²SCAN hybrid single point of the defect in the dipole's cell, with a search for lower electronic states, in our DFT code (577 atoms): 44 s on one H100.", "dielectric-dependent r²SCAN hybrid single point of the host alone in the dipole's cell, with a search for lower electronic states, in our DFT code (576 atoms): 42 s on one H100.", "r²SCAN relaxation of the host alone in the perfect supercell, with a search for lower electronic states, in our DFT code (576 atoms): 20 s on one H100.", "r²SCAN relaxation of the defect in the perfect supercell, with a search for lower electronic states, in our DFT code, 5 runs (577 atoms): 21 to 26 s each on one H100.", "HSE06 single point of the defect in the perfect supercell, with a search for lower electronic states, in our DFT code (577 atoms): 37 s on one H100.", "HSE06 single point of the host alone in the perfect supercell, with a search for lower electronic states, in our DFT code (576 atoms): 38 s on one H100.", "dielectric-dependent r²SCAN hybrid single point of the defect in the perfect supercell, with a search for lower electronic states, in our DFT code (577 atoms): 47 s on one H100.", "dielectric-dependent r²SCAN hybrid single point of the host alone in the perfect supercell, with a search for lower electronic states, in our DFT code (576 atoms): 47 s on one H100."]}